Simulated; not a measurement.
{"formula": "In2O3", "space_group": "Ia-3", "property": "relaxed structure and ground state", "method": {"name": "r²SCAN+D4", "program": "dft", "in_general": "The crystal is relaxed with density functional theory in a plane-wave PAW code, using r²SCAN+D4, with spin. That is r²SCAN, a meta-GGA functional, with the D4 correction for dispersion forces. DFT starts from a learned potential's guess (PET-MAD or PET-OMat) where that lies near the starting structure, and from the starting structure too where the guess goes far. A few collinear magnetic orders are tried wherever a moment survives, and the relaxation keeps the starting symmetry unless such an order lowers it. All this is at 0 K, for perfectly ordered crystals, without zero-point energy, spin–orbit coupling or a Hubbard U. D4 adds an attraction between pairs of atoms, whose strength goes by their elements, their numbers of neighbours and their estimated charges, and a term for triples. For many elements the pairs' strength can change abruptly with the number of neighbours, which put steps of up to 40 meV per atom in the energies of their measured crystals as we scaled the cells. Such steps turned up with Be, Na, Mg, K, Ca, Cr, Mn, Fe, Co, Ni, Rb, Sr, Tc, Ru, Pd, In, Sn, Cs, Ba, Eu, Re, Os, Tl and Pb, though seldom with some of them. Smaller ones, of up to about 7 meV per atom, also turned up with some of the other elements, most often Mo and W."}, "notes": ["The dispersion term of r²SCAN+D4 can change abruptly with an atom's number of neighbours. As we scaled measured crystals' cells, this put steps of up to 8 meV per atom in the energies of some with In. We didn't check this crystal or its elements' references for such a step. One could make its cell and energy wrong."], "values": {"volume_Å3_per_atom": 13.01, "density_g_per_cm3": 7.09, "formation_energy_eV_per_atom": -1.899, "band_gap_eV": 1.69, "least_direct_gap_eV": 1.69, "magnetic_order": "none"}, "structure": {"cell": {"a": 10.135}, "sites": [["In", "8a", 0, 0, 0], ["In", "24d", 0.2839, 0, 0.25], ["O", "48e", 0.0955, 0.1404, 0.6319]], "relaxed_in": "r²SCAN+D4", "starting_structure": "a measured one from the Crystallography Open Database", "before_relaxation": {"space_group": "Ia-3", "cell": {"a": 10.117}, "sites": [["In", "8a", 0, 0, 0], ["In", "24d", 0.2837, 0, 0.25], ["O", "48e", 0.0942, 0.1412, 0.6296]]}}, "measured": ["Measured at an unlisted temperature: a = 10.117 Å (Marezio, Acta Crystallographica, 1966; COD 2310009). The relaxed volume is 0.5% larger. In the measured cell, the relaxed fractional coordinates put every atom within 0.03 Å of its measured place."], "notes_on_the_results": {"notes": ["Relaxed In₂O₃: space group Ia-3, 40 atoms in the primitive cell, 13.01 Å³ per atom, 7.09 g/cm³", "Neighbours: In1 has 6 O at 2.18 Å [InO₆ octahedron, angles 81 to 99°]. In2 has 6 O (2 at 2.13, 2 at 2.20 and 2 at 2.23 Å). O has 4 In at 2.13 to 2.23 Å. The shortest In–In distance is 3.35 Å.", "Formation energy: −1.899 eV per atom, from fcc In (space group Fm-3m, not its usual form) and O₂ molecules.", "Magnetism: no moments survive from a start with parallel spins.", "Band gap (r²SCAN+D4): 1.69 eV, direct, at Γ."]}, "run_times": {"this_calculation": ["The learned potential PET-MAD, first guess at the structure, which DFT may not use (40 atoms): 16 s on 4 vCPUs (Intel Xeon).", "r²SCAN+D4 single point (40 atoms, 3×3×3 k-mesh, spin-polarised): 42 s on 4 vCPUs (AMD EPYC).", "r²SCAN+D4 single point (40 atoms, 5×5×5 k-mesh): 10 s on 16 vCPUs (Intel Xeon).", "r²SCAN+D4 relaxation (40 atoms, 3×3×3 k-mesh, 4 steps): 12 s on 16 vCPUs (AMD EPYC).", "r²SCAN+D4 single point with band energies (40 atoms, 3×3×3 k-mesh, bands at 25 k-points): 11 s on 16 vCPUs (AMD EPYC).", "r²SCAN+D4 single point with band energies (40 atoms, 3×3×3 k-mesh, bands at 2 k-points): 10 s on 4 vCPUs (AMD EPYC).", "Together these used 13 vCPU-minutes."]}}